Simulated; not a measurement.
{"formula": "Co3C", "space_group": "Pnma", "property": "orbital make-up of the electronic states", "method": {"name": "r²SCAN, with Löwdin's projections of the states", "program": "our DFT code", "known_error": "In our tests on 61 crystals, our DFT code and VASP agreed within 0.05 eV on a centre and 1 point on a share nine times in ten, but another choice of orbitals often changes a share by 10 to 60% of itself, and typically moves a centre by 0.1 eV, or by 0.3 for an early metal's d and 0.7 for a metal's p."}, "notes": ["Our DFT code projects the states on free atoms' orbitals, made orthogonal by Löwdin's method, and our own script averages over energy, so counts and shares are approximate.", "A shell's centre is the mean energy of the middle 80% of its filled states, over all its element's atoms, and its marks are the means around their 10% and 90% points. Its count includes its share of the bonds, so a formally empty shell has one too.", "Energies are from the Fermi level, and states are counted down to −12 eV, or −17 for C 2p. A shell may have gaps between its marks, so its centre is a mean and needn't be a level. Weight in a distant band can pull a mark far out, and the centre too.", "Densities of states are of both spins, and are converged to about 5%, except beside narrow peaks and in dips. Those at the Fermi level are averaged over about 0.1 eV, so beside a steep edge they take in its tail.", "The rest of the states lies in shells that aren't named, such as most elements' outer s, or in no orbital, as between the atoms. Most metals' empty p shells aren't projected on, so their neighbours' counts and shares take in part of that weight.", "The remaining notes are on the crystal's structure and ground state.", "r²SCAN puts the magnetic metals Cr, Fe and Co too low in energy beside many of their compounds, so one that has been made can seem unstable, most of all where that element is among its competing phases.", "r²SCAN can give a metal moments that are too large, or that the real one lacks, and can choose the wrong order."], "caution": "The crystal's structure or ground state is in some doubt; see the notes after the results.", "structure": {"cell": {"a": 4.898, "b": 6.645, "c": 4.432}, "sites": [["Co", "4c", 0.0361, 0.25, 0.1594], ["Co", "8d", 0.1822, 0.0695, 0.6657], ["C", "4c", 0.3795, 0.25, 0.9444]], "relaxed_in": "r²SCAN", "starting_structure": "a calculated one from the Materials Project"}, "values": {"filled_shells": {"Co 3d": {"electrons_per_atom": 7.7, "centre_eV": -2.76, "lower_mark_eV": -5.4, "upper_mark_eV": -0.8}, "C 2p": {"electrons_per_atom": 3.5, "centre_eV": -6.16, "lower_mark_eV": -7.9, "upper_mark_eV": -2.8}}, "states_at_the_fermi_level_per_eV_per_atom": 0.82, "mean_states_per_eV_per_atom_in_ranges_from_the_fermi_level": {"−1.5 to 0 eV": 0.88, "−0.3 to 0 eV": 0.73, "0 to 0.3 eV": 0.93, "0 to 1.5 eV": 0.81}, "shares_at_the_fermi_level_percent": {"Co 3d": 90, "C 2p": 5, "the rest": 5}, "states_at_the_fermi_level_per_eV_per_atom_of_its_element": {"Co 3d": 0.98, "C 2p": 0.18}}, "ground_state": {"method": "r²SCAN", "program": "our DFT code", "energy_above_hull_meV_per_atom": 234, "magnetic_order": "ferromagnetic"}, "notes_on_the_results": {"notes": ["Within 1.5 eV of the Fermi level the density of states, per eV and atom and averaged over about 0.1 eV, is highest (1.56) at the lower end of that range. Within 1.5 eV of the Fermi level it is lowest (0.41) at the upper end of that range.", "The remaining notes are on the crystal's structure and ground state.", "Learned potentials relaxed some other structures of this formula and put them higher, and DFT didn't calculate them, so one may still be lower."]}, "run_times": {"this_property": ["Our DFT code, r²SCAN single point with density of states (16 atoms, 336 k-points, 2,100-point k-mesh for the density of states, spin-polarised): 1.8 min on 16 vCPUs (AMD EPYC)."]}}